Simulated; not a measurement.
{"formula": "EuCdGeSe4", "space_group": "Ama2", "property": "the gap and the moments in HISS, a hybrid with two range separations", "method": {"name": "a middle-range hybrid, starting from the crystal as relaxed in r²SCAN+rVV10", "program": "our DFT code", "run_in": "HISS", "in_general": "HISS has exact exchange only at middle range (Lucero et al., 2012). Spin–orbit coupling and zero-point motion are left out. Allowing for those, in our tests it usually beat HSE06 in main-group semiconductors above 1.5 eV (tetrahedral ones mostly within 0.3), copper and silver halides, and wide-gap ionic crystals, though there it stays too narrow. Narrower gaps were too wide, and transition-metal oxides' by up to 3 eV. Our DFT code gives the levels and the moments, and our own scripts find the band edges among them.", "caveats": ["With divalent europium a hybrid's gap can depend on the code. In HSE06, on the same structures of 18 such crystals, VASP's gap was 6 to about 75% narrower than that of our DFT code, with a median of 13%. The difference was mostly about 0.2 eV, so it matters most in narrow gaps. Our DFT code is probably nearer to HSE06's own result, since its all-electron and PAW gaps agreed within 3% in three such crystals, though no independent code has confirmed that.", "The authors of HISS fitted its three parameters partly to the band gaps of a small set of solids, and this crystal may have been among them."]}, "notes": ["Our DFT code calculated the crystal as relaxed in r²SCAN+rVV10, with no atom moved and in its magnetic order, in HISS, which has exact exchange only at middle range, on PBE: at most 36%, where two electrons are 0.8 Å apart, and none where they meet or are far apart."], "structure": {"cell": {"a": 10.652, "b": 10.514, "c": 6.694}, "sites": [["Eu", "4a", 0, 0, 0], ["Cd", "4b", 0.25, 0.1705, 0.4407], ["Ge", "4b", 0.25, 0.282, 0.9879], ["Se", "4b", 0.25, 0.0869, 0.8042], ["Se", "4b", 0.25, 0.4388, 0.74], ["Se", "8c", 0.0714, 0.2711, 0.2011]], "relaxed_in": "r²SCAN+rVV10", "starting_structure": "a measured one from the Crystallography Open Database"}, "values": {"band_gap_by_HISS_in_eV": 2.13, "excess_of_the_least_direct_gap_over_the_band_gap_by_HISS_in_eV": 0}, "notes_on_the_results": {"notes": ["Band gap (HISS): 2.13 eV, direct. That is in the zone of the magnetic cell, which is twice as large as the crystal's primitive cell and folds its bands. r²SCAN+rVV10's own gap is 0.16 eV, and direct. With divalent europium the gap in other hybrids depends on the code: VASP's is usually narrower than our DFT code's.", "Moments in HISS: Eu 6.93 (6.85 before) μB, with a net moment of 0.00 μB per formula unit."]}, "run_times": {"this_calculation": ["Our DFT code, HISS single point with band energies, 2 runs (28 atoms, 9 k-points, bands at 5 k-points, spin-polarised): 9.3 to 26 min each on 32 vCPUs."]}}